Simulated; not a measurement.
{"formula": "Na2PtH6", "space_group": "Fm-3m", "property": "quasiparticle band gap", "method": {"name": "G₀W₀ from r²SCAN, without phonons or spin–orbit coupling, but for the values that name the coupling", "program": "dft", "known_error": "In our tests on nine compounds of Fe, Co, Ni, Ru or Pt without moments, whose gaps are under 3 eV, G₀W₀ from r²SCAN missed the measured gap by 0.25 eV on average, and was usually too wide."}, "notes": ["For the gap with spin–orbit coupling, each band edge is moved as the coupling moves it in r²SCAN.", "Excitons absorb light below this gap: by some tens of meV in a covalent semiconductor, by up to several tenths of an eV in an oxide, and by 1 to 4 eV where molecular ions or separate groups, such as NO₂⁻ or VO₄³⁻, hold them.", "The DFT code gives the quasiparticle levels, and our own scripts extrapolate them in plane waves and k-points and interpolate them onto a denser mesh of k-points.", "Coordinates of k are in the reciprocal axes of the conventional cell."], "values": {"band_gap_eV": 6.05, "gap_type": "indirect", "valence_top_at": "near k = (0.43, 0.43, 0.01)", "conduction_bottom_at": "X", "least_direct_gap_eV": 6.89, "least_direct_gap_at": "X", "numerical_error_eV": 0.06, "quasiparticle_weight_at_valence_top": 0.81, "quasiparticle_weight_at_conduction_bottom": 0.83, "gap_between_the_same_states_in_r²SCAN_eV": 3.98, "gap_between_the_same_states_with_bare_exchange_eV": 10.7, "band_gap_with_spin_orbit_eV": 5.9, "valence_top_with_spin_orbit_at": "L", "least_direct_gap_with_spin_orbit_eV": 6.73}, "structure": {"cell": {"a": 7.266}, "sites": [["Na", "8c", 0.25, 0.25, 0.25], ["Pt", "4a", 0, 0, 0], ["H", "24e", 0.2251, 0, 0]], "relaxed_in": "r²SCAN", "starting_structure": "a calculated one from the Materials Project"}, "ground_state": {"method": "r²SCAN", "program": "dft", "energy_above_hull_meV_per_atom": 0, "band_gap_eV": 3.98, "band_gap_with_spin_orbit_eV": 3.83, "magnetic_order": "none"}, "notes_on_the_results": {"notes": ["On 64 k-points, with the screening and the empty bands cut off at 100 eV, G₀W₀'s gap is an unconverged 6.08 eV. Extrapolating the mesh, from 27 and 64 points, changes that by −0.01 eV. Extrapolating the basis, by runs with harder PAW files and cutoffs of up to 400 eV on a coarser mesh, and by a remainder that is fitted to higher cutoffs in small cells, changes it by −0.01 eV. An edge lies between the mesh's points, where the correction is interpolated. The numerical error is about ±0.06 eV, mostly from the basis."]}, "run_times": {"this_property": ["G₀W₀@r²SCAN quasiparticle energies with their ground state, 6 runs (9 atoms): from 7 s (2×2×2 k-mesh, 239 bands, 100 eV screening cutoff) to 56 s (2×2×2 k-mesh, 1,763 bands, 400 eV screening cutoff) on 4 vCPUs (AMD EPYC), summing to 1.9 min.", "r²SCAN single point with band energies (9 atoms, 5×5×5 k-mesh, bands at 3 k-points): 4 s on 4 vCPUs (AMD EPYC).", "r²SCAN+SOC single point with band energies (9 atoms, 5×5×5 k-mesh, with a search for the band edges over many further k-points): 5 s on 16 vCPUs (AMD EPYC).", "Together these used 9.0 vCPU-minutes."]}}